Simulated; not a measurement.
{"formula": "LiGdRhSb", "space_group": "F-43m", "property": "magnetocrystalline anisotropy and orbital moments", "method": {"name": "r²SCAN with spin–orbit coupling, in the projected form, by second variation, and then self-consistently", "program": "dft", "known_error": "On insulators of Gd and Eu in our tests, the results that passed our checks missed the measured anisotropy by up to 0.4 meV for each such atom. r²SCAN has no unique form for spins that can tilt. On 60 random magnets with small cells, in the DFT code but with older PAW data and coarser k-meshes, the spin–orbit part in its multicollinear form, which we trust less, differed from the projected form's by a median of 21%, and had the other sign for 6."}, "notes": ["In the calculated order, spins are opposed in half of the Gd–Gd pairs at 4.71 Å and in all at 6.66 Å. The real crystal's pattern can be another.", "A half-filled f shell has next to no orbital moment, so its own anisotropy is small. In our tests on gadolinium and on compounds of it and of europium, the results that passed our checks missed the measured anisotropy by up to 0.4 meV for each such atom in insulators, in r²SCAN, and by up to 1.8 in metals, in PBEsol.", "The anisotropy is for 0 K, and includes the dipolar energy. We haven't tested the orbital moments against measurements.", "The remaining notes are on the crystal's structure and ground state.", "r²SCAN can choose the wrong magnetic order, or give one to a crystal that really has none."], "caution": "The crystal's structure or ground state is in some doubt; see the notes after the results.", "values": {"anisotropy_constant_MJ_per_m3": -0.56, "anisotropy_energy_meV_per_magnetic_atom": -0.26, "easy_plane_at_right_angles_to": "[1 −1 1]", "direction_is_clear_of_the_known_error": false, "orbital_moments_μB": {"spins along [1 −1 1]": {"Gd": 0.002, "Rh": 0.009}, "spins along [110]": {"Gd": 0.001, "Rh": 0.003}}}, "structure": {"cell": {"a": 6.657}, "sites": [["Li", "4a", 0, 0, 0], ["Gd", "4c", 0.25, 0.25, 0.25], ["Rh", "4b", 0.5, 0.5, 0.5], ["Sb", "4d", 0.75, 0.75, 0.75]], "relaxed_in": "r²SCAN", "starting_structure": "a calculated one from the Alexandria database"}, "ground_state": {"method": "r²SCAN", "program": "dft", "energy_above_hull_meV_per_atom": 46, "magnetic_order": "antiferromagnetic"}, "notes_on_the_results": {"notes": ["Spin–orbit coupling is added to the collinear state by second variation, and then self-consistently. In r²SCAN the spin moments within atomic spheres are Gd ±7.07, Rh ±0.05 μB. Without spin–orbit coupling, and on a rough k-mesh, the gap is about 0.9 eV. With the coupling, the narrowest in the self-consistent runs is 0.85 eV.", "The spins come out lying in the plane at right angles to [1 −1 1]. Along [1 −1 1] they cost 0.257 meV per magnetic atom more, so K = −0.56 MJ/m³. K is less than semilocal functionals can miss by for half-filled f shells, so which direction is easier isn't settled. The order has less symmetry than the crystal, and this is for the domain whose spins are reversed by the shortest step along [101] and kept by that along [011].", "In meV per magnetic atom, the energy along [110] less that along [1 −1 1] is made of −0.055 from spin–orbit coupling in second variation, +0.000 from making it self-consistent and −0.202 from the dipolar fields between the atoms (without a sample's shape). Half the change in each element's spin–orbit energy is Li +0.000, Gd −0.014, Rh −0.033, Sb −0.006. That splits what two elements cause together equally between them, and would add up to the first part if second order were exact.", "Orbital moments are means over a site's atoms, projected on orthogonalised (Löwdin) atomic orbitals, in second variation, and positive where parallel to the atom's spin.", "The dipolar part is summed over the spin density of the run without spin–orbit coupling. It leaves out each atom's field on itself, taking an atom to be all the points that lie nearest to it.", "In its projected form, r²SCAN sees the spin density only along the direction that is being tested, so a tilt of the spins away from that direction has no exchange field.", "The finest k-mesh has 864 points, with a smearing of 0.05 eV. The directions are compared by their free energies at that smearing. The PAW data and the cutoff, of 495 eV, are the defaults of the DFT code.", "The remaining notes are on the crystal's structure and ground state.", "Without spin–orbit coupling, a narrow gap in r²SCAN of a compound of Sb, Te, Hg or Tl can be too wide as well as too narrow."]}, "run_times": {"this_property": ["r²SCAN single point (8 atoms, 108 k-points, spin-polarised): 12 s on 8 vCPUs (Intel Xeon).", "NumPy and SciPy, dipolar sum over the spin density: 3 s on 8 vCPUs (Intel Xeon).", "r²SCAN single point with force-theorem magnetic anisotropy, continued from the converged state (8 atoms, 108 k-points, 864-point k-mesh for the non-self-consistent bands, spin-polarised): 1.7 min on 8 vCPUs (Intel Xeon).", "r²SCAN+SOC single point, 2 runs (8 atoms, 864 k-points, non-collinear): 99 s to 3.7 min each on 8 vCPUs (Intel Xeon).", "Together these used 58 vCPU-minutes."]}}